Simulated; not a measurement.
{"formula": "Sc2(CN2)3", "space_group": "R-3c", "property": "refractive index and optical absorption", "method": {"name": "r²SCAN by independent particles, moved to HSE06's gap, without excitons, local fields, phonons or spin–orbit coupling", "program": "dft", "known_error": "In our tests on 54 crystals with direct gaps over 1.2 eV, it missed the refractive index measured below the gap by 3% on average, while Abbe numbers were about a quarter too high, and absorption near the edge was often only half the measured."}, "notes": ["Local fields, which are strong in a molecule or a molecular ion, would lower the index most along its bonds, and can halve the birefringence.", "Coordinates of k are in the reciprocal axes of the conventional cell.", "The remaining notes are on the crystal's structure and ground state.", "The gap in r²SCAN is typically 20 to 30% too narrow, by our tests."], "values": {"refractive_index_at_long_wavelengths": 2.05, "electronic_permittivity": 4.2, "refractive_index_at_589_nm": 2.13, "refractive_index_at_589_nm_by_polarisation": {"across c": 1.82, "along c": 2.63}, "birefringence_at_long_wavelengths": 0.724, "birefringence_at_589_nm": 0.812, "abbe_number": 18, "onset_of_direct_absorption_at_1_per_μm_eV": 4.71, "onset_above_band_gap_eV": 0.04, "onset_of_direct_absorption_at_10_per_μm_eV": 4.71, "direct_absorption_at_589_nm_per_μm": 0, "efficiency_of_an_ideal_solar_cell_0.5_μm_thick_by_direct_absorption_percent": 0.0}, "structure": {"cell": {"a": 5.959, "c": 28.959}, "sites": [["Sc", "12c", 0, 0, 0.1649], ["C", "18e", 0.3026, 0, 0.25], ["N", "36f", 0.0011, 0.4022, 0.957]], "relaxed_in": "r²SCAN", "starting_structure": "a calculated one from the Materials Project"}, "ground_state": {"method": "r²SCAN", "program": "dft", "energy_above_hull_meV_per_atom": 0, "magnetic_order": "none"}, "notes_on_the_results": {"notes": ["Every transition is moved up by 0.97 eV, which makes the least direct gap 4.71 eV, as in HSE06. The band gap in HSE06 is 4.67 eV, and without phonons nothing is absorbed between the two.", "The transition across r²SCAN's least direct gap, at a point near k = (0.1, 0.25, 0.87), is allowed: its Kane energy 2|p|²/m is 1.5 eV, as a mean over polarisations (0.07 across c and 4.3 along c).", "Up to 12 eV, the mean ε₂, smoothed, has peaks of 9.9 at 5.0 eV, 4.2 at 6.5 eV, 3.5 at 8.6 eV and 2.5 at 11.3 eV.", "The onsets share the error of HSE06's gap. In our tests on crystals other than halides to which it gave 4 to 6 eV, HSE06 missed 14 measured band gaps by 0.4 eV on average, nearly always too narrow, and 28 edges of absorption by as much, either way."]}, "run_times": {"this_property": ["HSE06 single point with band energies (22 atoms, 25 k-points, bands at 6 k-points): 50 s on 16 vCPUs (AMD EPYC).", "r²SCAN single point with independent-particle optics, 2 runs (22 atoms, 64 k-points): 11 s (1 k-point for the optics, 58 empty bands) and 17 min (85 empty bands) on 4 vCPUs (AMD EPYC).", "Together these used 83 vCPU-minutes."]}}